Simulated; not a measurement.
{"formula": "CdP2", "space_group": "Pna2_1", "property": "thermal expansion", "method": {"name": "the quasi-harmonic approximation to first order (Grüneisen's relation), by finite displacements in r²SCAN", "program": "The DFT code for the forces and stresses, with our own scripts for the phonons and their sums", "known_error": "In our test of r²SCAN on 31 insulators without moments, mostly simple and all bonded in three dimensions, the mean coefficient near 300 K was typically 9% from the measured one, and nine in ten were within 20%, while the seven whose axes were compared, all uniaxial, were typically 1 × 10⁻⁶/K off along an axis and 4 at worst, which a crystal that expands more may exceed."}, "notes": ["The phonons are frozen waves at 4 special wavevectors, in supercells of up to 24 atoms, with the crystal pulled and pushed by up to 0.8%.", "The modes and the stiffness are kept as at 0 K, so above 300 K a real crystal's coefficient usually rises further than these do.", "The full quasi-harmonic approximation, which lets the crystal soften as it swells and here, as a simplification, takes each frequency as a straight line in the strain, tends to overshoot in insulators.", "The listed modes are at the volume of 0 K, and their Grüneisen parameters are for pressure from all sides. A single mode's is less sure than a group's, above all at a low frequency.", "Left out are defects, melting and other changes of phase, and any anharmonicity beyond the modes' shift with strain.", "A mean coefficient is over the directions, and at one temperature unless a range is named. The bulk moduli are Reuss's bound. Those at 0 and 300 K are the static lattice's at those temperatures' volumes, so they have only the softening that comes from swelling. The modes are grouped by frequency, and their Grüneisen parameters are weighted by heat capacity. Those, the thermal pressures and any compliances are at the volume of 0 K with zero-point motion, and the mean coefficient is the thermal pressure over three times the modulus there.", "Wavevectors q are in the reciprocal axes of the conventional cell.", "The remaining notes are on the crystal's structure and ground state.", "The gap in r²SCAN is typically 20 to 30% too narrow, by our tests."], "structure": {"cell": {"a": 9.931, "b": 5.434, "c": 5.202}, "sites": [["Cd", "4a", 0.1522, 0.1009, 0], ["P", "4a", 0.0065, 0.726, 0.1489], ["P", "4a", 0.12, 0.4409, 0.3456]], "relaxed_in": "r²SCAN", "starting_structure": "a measured one from the Crystallography Open Database"}, "values": {"mean_linear_expansion_at_300_K_1e-6_per_K": 6.7, "expansion_by_axis_at_300_K_1e-6_per_K": {"a": 5.5, "b": 8.3, "c": 6.3}, "thermal_pressure_by_axis_at_300_K_MPa_per_K": {"a": 1.2, "b": 1.3, "c": 1.2}, "compliances_at_0_K_per_TPa": {"S11": 13.2, "S22": 16.4, "S33": 16.4, "S12": -4.75, "S13": -4.11, "S23": -5.89}, "mean_linear_expansion_by_temperature_1e-6_per_K": {"100 K": 2.8, "200 K": 5.6, "300 K": 6.7, "400 K": 7.2, "500 K": 7.5, "700 K": 7.7, "1000 K": 7.8, "1300 K": 7.9}, "mean_linear_expansion_from_300_to_1000_K_1e-6_per_K": 7.6, "fully_quasi_harmonic_expansion_at_300_K_1e-6_per_K": 6.9, "mean_gruneisen_parameter_at_300_K": 0.79, "mean_frequency_by_third_of_the_modes_cm-1": {"lowest": 75, "middle": 224, "highest": 400}, "gruneisen_parameter_by_third_of_the_modes": {"lowest": 0.3, "middle": 1.1, "highest": 1.0}, "part_of_mean_expansion_by_third_of_the_modes_1e-6_per_K": {"lowest": 0.9, "middle": 3.3, "highest": 2.5}, "thermal_pressure_at_300_K_MPa_per_K": 1.2, "zero_point_swelling_percent_of_volume": 0.49, "volume_at_300_K_Å3_per_atom": 23.59, "density_at_300_K_g_per_cm3": 4.09, "static_bulk_modulus_GPa": 62, "bulk_modulus_at_0_K_GPa": 61, "bulk_modulus_at_300_K_GPa": 60, "heat_capacity_at_constant_pressure_at_300_K_J_per_K_mol_atoms": 22.0, "specific_heat_at_300_K_J_per_g_K": 0.379, "calculated_wavevectors": [{"at": "q = (1/2, 0, 0)", "percent_of_zone": 25.0, "modes_as_cm-1_and_gruneisen_parameter": [[40, -0.4], [40, -0.4], [42, 0.1], [42, 0.1], [72, 0.8], [72, 0.8], [75, 0.6], [75, 0.6], [85, 1.1], [85, 1.1], [92, 0.8], [92, 0.8], [119, -0.2], [119, -0.2], [180, 1.37], [180, 1.37], [205, 1.4], [205, 1.4], [242, 1.39], [242, 1.39], [292, 1.0], [292, 1.0], [303, 0.92], [303, 0.92], [310, 0.93], [310, 0.93], [324, 1.13], [324, 1.13], [408, 1.28], [408, 1.28], [442, 1.15], [442, 1.15], [450, 1.15], [450, 1.15], [460, 0.86], [460, 0.86]]}, {"at": "q = (1/2, 1/2, 0)", "percent_of_zone": 25.0, "modes_as_cm-1_and_gruneisen_parameter": [[54, -0.7], [54, -0.7], [62, -0.2], [62, -0.2], [76, 0.9], [76, 0.9], [82, 0.6], [82, 0.6], [82, 1.0], [82, 1.0], [123, 0.9], [123, 0.9], [127, 0.1], [127, 0.1], [180, 1.39], [180, 1.39], [211, 1.62], [211, 1.62], [245, 1.49], [245, 1.49], [288, 0.93], [288, 0.93], [299, 0.82], [299, 0.82], [310, 0.92], [310, 0.92], [322, 1.12], [322, 1.12], [407, 1.24], [407, 1.24], [434, 1.15], [434, 1.15], [453, 1.17], [453, 1.17], [459, 0.88], [459, 0.88]]}, {"at": "q = (1/2, 0, 1/2)", "percent_of_zone": 25.0, "modes_as_cm-1_and_gruneisen_parameter": [[57, -0.2], [57, -0.2], [57, -0.2], [57, -0.2], [78, 0.6], [78, 0.6], [78, 0.6], [78, 0.6], [96, 0.6], [96, 0.6], [96, 0.6], [96, 0.6], [162, 0.8], [162, 0.8], [162, 0.8], [162, 0.8], [230, 1.33], [230, 1.33], [230, 1.33], [230, 1.33], [278, 1.43], [278, 1.43], [278, 1.43], [278, 1.43], [326, 0.8], [326, 0.8], [326, 0.8], [326, 0.8], [416, 1.17], [416, 1.17], [416, 1.17], [416, 1.17], [460, 1.04], [460, 1.04], [460, 1.04], [460, 1.04]]}, {"at": "q = (1/2, 1/2, 1/2)", "percent_of_zone": 25.0, "modes_as_cm-1_and_gruneisen_parameter": [[48, -1.9], [48, -1.9], [68, 0.3], [68, 0.3], [74, 0.4], [74, 0.4], [81, 0.5], [81, 0.5], [92, 0.3], [92, 0.3], [97, 0.6], [97, 0.6], [150, 0.8], [150, 0.8], [163, 0.8], [163, 0.8], [228, 1.31], [228, 1.31], [241, 1.44], [241, 1.44], [275, 1.34], [275, 1.34], [284, 1.43], [284, 1.43], [329, 0.81], [329, 0.81], [330, 0.81], [330, 0.81], [420, 1.16], [420, 1.16], [421, 1.17], [421, 1.17], [459, 1.03], [459, 1.03], [460, 1.05], [460, 1.05]]}]}, "measured": ["Measured: density 4.19 g/cm³ (α, single crystal, directly measured density).", "Measured on CdP2 (P43212): heat capacity 68.19 J/(mol K) (300 K).", "Measured: volume 23.07 Å³/atom (diffraction)."], "ground_state": {"method": "r²SCAN", "program": "dft", "energy_above_hull_meV_per_atom": 0, "magnetic_order": "none"}, "notes_on_the_results": {"notes": ["As a check, a set that samples the zone more coarsely (2 special wavevectors, in supercells of up to 24 atoms) gives a mean coefficient of 6.4 × 10⁻⁶/K and a mean Grüneisen parameter of 0.75, both at 300 K. Along an axis the two sets' coefficients differ by up to 0.8 × 10⁻⁶/K. Both sets were chosen by the learned potentials PET-OMAD and PET-MAD, which give 7.0 and 9.5 × 10⁻⁶/K for the mean coefficient at 300 K, on structures that the potentials relaxed and DFT didn't.", "In the coarser set of wavevectors, the Grüneisen parameters of the groups of modes differ by up to 0.10, and their mean frequencies by up to 2%.", "Modes with a negative Grüneisen parameter cancel 7% of what the rest adds to the mean coefficient. In the coarser set that share is 9%.", "In DFT the crystal has no imaginary mode at the wavevectors that were calculated for these numbers, near the volume that zero-point motion gives it. It is stable throughout the zone in the learned potentials PET-OMAD, PET-MAD and PET-OMat, on structures that the potentials relaxed and DFT didn't.", "A separate calculation of its harmonic spectrum, by frozen waves, found no imaginary mode at its own wavevectors."]}, "run_times": {"this_property": ["The learned potential PET-OMAD, relaxation, and quasi-harmonic phonons in supercells (12-atom unit cell): 1.7 min on 4 vCPUs (AMD EPYC).", "The learned potential PET-MAD, relaxation, and quasi-harmonic phonons in supercells (12-atom unit cell): 2.1 min on 4 vCPUs (AMD EPYC).", "The learned potential PET-OMat, relaxation, and quasi-harmonic phonons in supercells (12-atom unit cell): 1.7 min on 4 vCPUs (AMD EPYC).", "r²SCAN single point, 32 runs (12 atoms, 72 k-points): 18 to 26 s each on 4 vCPUs (AMD EPYC), summing to 12 min.", "r²SCAN single point, 216 runs (24 atoms): from 12 s (36 k-points) to 28 s (48 k-points, 531 eV cutoff) on 16 vCPUs (AMD EPYC), summing to 69 min.", "Together these used 20 vCPU-hours."]}}